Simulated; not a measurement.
{"formula": "La2Se2S", "space_group": "Ibam", "property": "effective masses", "method": {"name": "r²SCAN+rVV10 without spin–orbit coupling or phonons, as the bare bands' conductivity masses, averaged over each edge's carriers at 300 K", "program": "The DFT code and BoltzTraP2 26.3.1", "known_error": "In our tests against HSE06 with spin–orbit coupling, r²SCAN's mean masses were 8% off for the electrons of 12 semiconductors and 13% off for the holes of nine, which were mostly too light."}, "notes": ["A carrier's mass is the harmonic mean over directions.", "The distance to the next band is the least at one k-point, among the states within 0.1 eV of the edge.", "Values are capped at 50 mₑ. A heavier mass is only rough, and the interpolation's noise can make it far too light.", "Coordinates of k are in the reciprocal axes of the conventional cell."], "caution": "Some of these results are doubtful; see the notes after them.", "values": {"electron_mass_mₑ": 0.47, "electron_masses_by_direction_mₑ": {"along b": 0.34, "along c": 0.42, "along a": 1.0}, "electron_density_of_states_mass_mₑ": 0.52, "effective_density_of_conduction_states_at_300_K_per_cm3": 9.3e+18, "conduction_bottom_at": "zone-boundary point k = (0, 1, 0)", "distance_to_the_next_conduction_band_eV": 0.99, "hole_mass_mₑ": 0.84, "hole_masses_by_direction_mₑ": {"along c": 0.29, "along a": 13, "along b": "over 50"}, "hole_density_of_states_mass_mₑ": 4.2, "effective_density_of_valence_states_at_300_K_per_cm3": 2.2e+20, "valence_top_at": "Γ", "distance_to_the_next_valence_band_eV": 0.42}, "structure": {"cell": {"a": 7.81, "b": 11.611, "c": 6.4}, "sites": [["La", "8j", 0.248, 0.1109, 0], ["Se", "8j", 0.1367, 0.3566, 0], ["S", "4a", 0, 0, 0.25]], "relaxed_in": "r²SCAN+rVV10", "starting_structure": "a calculated one from the Alexandria database"}, "ground_state": {"method": "r²SCAN+rVV10", "program": "dft", "energy_above_hull_meV_per_atom": 102, "magnetic_order": "none"}, "notes_on_the_results": {"notes": ["The valence band comes within 0.02 eV of its top at the zone-boundary point k = (0, 1, 0) too.", "Holes, whose edge lies at Γ: 0.29 mₑ along c, 12.7 along a and 240 along b, with a harmonic mean of 0.84. Their band comes within 0.02 eV of that edge at the zone-boundary point k = (0, 1, 0), where the gap counts as direct. Their density-of-states mass, with all bands and valleys, is 4.25 mₑ. At the edge's own wavevector, the next band lies 0.67 eV lower. Among the states within 0.1 eV of the edge, that vertical distance falls to about 0.42 eV.", "HSE06 puts a band edge in another valley, so the masses may differ from these.", "The remaining notes are on the crystal's structure and ground state.", "At its size, the gap in r²SCAN+rVV10 is typically 20 to 40% too narrow, by our tests, and can be under half the real one."]}, "run_times": {"this_property": ["r²SCAN+rVV10 single point with band energies, 6 runs (10 atoms, 72 k-points): from 9 s (bands at 38 k-points) to 30 s (bands at 320 k-points) on 16 vCPUs (Intel Xeon), summing to 2.0 min.", "BoltzTraP2, band interpolation and Boltzmann transport (10 atoms, 3 bands, 654 irreducible k-points): 11 s on 4 vCPUs (Intel Xeon).", "Together these used 32 vCPU-minutes."]}}